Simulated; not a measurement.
{"fragment": "CH3CNHCH", "formula": "C3H5N", "face": "Ru(0001)", "about": "Part of a network of reactions for the thermal atomic layer deposition of Ru on itself. The slab was cut from the crystal at rev-vdW-DF2's lattice (a = 2.711, c = 4.276 Å), and is 6.4 Å thick, with its lowest 50% of atoms held. In rev-vdW-DF2's tests of this slab with Cl, CO and an adatom, a finer k-mesh than the energies' moved an energy of adsorption by up to 0.01 eV (0.5%), a wider cell (where the site was the same) by 0.01 eV (0.6%), and more held layers by 0.07 eV (3.3%), where the percentages are of those energies' mean size.", "method": "Plane-wave PAW DFT. rev-vdW-DF2 made the structures and vibrations, from starts that learned potentials proposed, and r²SCAN+rVV10, optB88-vdW and RPBE are single points on those structures. optB88-vdW is close kin to rev-vdW-DF2, so their agreement shows little, and RPBE has no dispersion, so it binds large fragments too weakly. A star marks what is adsorbed. Each fragment is alone in its cell on a clean face, where a film that grows is crowded and rough. Energies are electronic, with no zero-point energy unless they say so. The slab is Ru64, with its lowest 32 atoms held, in a cell of 1.02 nm² by 22.5 Å, with a dipole correction. Its k-mesh is 2×2 shifted for structures and 3×3 shifted for energies, which are extrapolated from a Gaussian smearing of 0.2 eV. Each energy had a search for lower electronic states. rev-vdW-DF2's also tested for a magnet, and the other methods have spin only where it found one. Free molecules and solids were relaxed in rev-vdW-DF2 too, in cells and meshes of their own, and each method has one cutoff for them and the slab. Atoms count as bonded within 1.22 times the sum of their covalent radii plus 0.1 Å, and hollows of different stacking aren't told apart. Wavenumbers are with the slab held still, so by the reduced mass the stretch of a bond to one of its atoms is too low, by up to about half where that atom is much the lighter.", "search": "The learned potential PET-MAD relaxed 56 starts, which were made by docking it at random sites. It then tried 32 changes to the lowest. Another learned potential relaxed 96 more starts. DFT relaxed 5 of the proposed structures.", "known_errors": ["Against 9 binding energies of H, O and small molecules on Ru, Rh and Ir, derived from measurements, the mean absolute error was 0.33 eV (29% of the mean size) in rev-vdW-DF2, 0.49 (43%) in r²SCAN+rVV10, 0.33 (29%) in optB88-vdW and 0.29 (25%) in RPBE. In rev-vdW-DF2, all of them were too strong. RPBE's error is mostly that of NH₃ and two alkanes, which it binds too weakly or not at all. In rev-vdW-DF2, 7 differences between them of over 0.2 eV (0.61 on average) were 25% off, and 100% had the right sign. So rev-vdW-DF2 missed our pass mark (0.2 eV and 25%, with differences under 50% off and 85% right in sign). Trends between faces are barely tested. No measured case had a halogen, a precursor or a large ligand, or was on Mo or a compound.", "A random 75 early fragments were searched again, about three times as hard and from another seed. In rev-vdW-DF2 that found a state over 0.1 eV lower (3% of a mean formation energy) in 6 of them, by at most 0.8 eV. The larger ones among them had had about 50 to 65 starts on PET-MAD, where later ones have 112."], "formation_energy_eV": {"reaction": "3 CH4(g) + NH3(g) → CH3CNHCH* + 5 H2(g)", "rev-vdW-DF2": 2.54, "r²SCAN+rVV10": 2.88, "optB88-vdW": 2.57, "RPBE": 4.02, "range": "1.48 eV, 49% of their mean size (0.34 eV without RPBE)", "signs": "agree"}, "in_rev-vdW-DF2": {"bonded": "C to 2 Ru; C to 1 Ru", "bonds_to_the_slab_Å": {"C1–Ru(s)": [2.11, 2.12], "C5–Ru(s)": [2.01]}, "own_bonds_Å": {"C1–H2": 1.1, "C1–N3": 1.42, "N3–H4": 1.03, "N3–C5": 1.33, "C5–C6": 1.5, "C6–H7": 1.1, "C6–H8": 1.1, "C6–H9": 1.1}, "bader_charge_e": -0.31, "bader_charges_e": {"C1": 0.01, "H2": 0.01, "N3": -1.14, "H4": 0.38, "C5": 0.35, "C6": 0.01, "H7": -0.01, "H8": 0.04, "H9": 0.04}, "work_function_eV": {"clean": 5.3, "with_it": 4.24}, "d_band_centre_of_the_bonded_atoms_when_clean_eV": -1.46, "largest_move_of_a_slab_atom_Å": 0.09, "wavenumbers_cm-1": "64 98 120 207 242 325 394 405 520 612 658 738 923 975 1035 1089 1237 1309 1340 1393 1422 1466 2897 2926 2973 2974 3318", "poses_and_their_eV_above_it_on_the_structures_mesh": [["C to 2 Ru; C to 1 Ru", 0.0], ["C to 3 Ru (×2); N to 1 Ru", 0.12], ["C to 3 Ru (×2); N to 1 Ru", 0.14]], "structure_Å": "C1 0.00 0.00 1.70; H2 0.00 -0.90 2.33; N3 -0.02 1.14 2.55; H4 -0.03 0.98 3.57; C5 -0.02 2.39 2.08; C6 -0.03 3.48 3.11; H7 -0.06 3.08 4.15; H8 0.86 4.11 3.00; H9 -0.91 4.13 2.96; Ru(s) -1.35 0.15 0.07; Ru(s) 1.33 0.14 0.06; Ru(s) -0.01 2.56 0.08"}, "run_times": ["a search for a fragment's poses with the learned potential PET-MAD (73 atoms): 246 s on 16 vCPUs (AMD EPYC).", "relaxations with a learned potential, and not DFT (73 atoms): 18 s on one shared H100.", "rev-vdW-DF2 relaxation of a slab, 6 runs (64 to 73 atoms): 29 to 156 s each on 16 vCPUs (AMD EPYC).", "rev-vdW-DF2 single point on a slab, with a search for lower electronic states, 3 runs (64 to 73 atoms): 16 to 310 s each on 16 vCPUs (AMD EPYC).", "r²SCAN+rVV10 single point on a slab, with a search for lower electronic states, 2 runs (64 to 73 atoms): 117 to 130 s each on 16 vCPUs (AMD EPYC).", "optB88-vdW single point on a slab, with a search for lower electronic states, 2 runs (64 to 73 atoms): 32 to 44 s each on 16 vCPUs (AMD EPYC).", "RPBE single point on a slab, with a search for lower electronic states, 2 runs (64 to 73 atoms): 24 to 42 s each on 16 vCPUs (AMD EPYC).", "rev-vdW-DF2 force constants of an adsorbate by finite differences in the DFT code, 2 runs (73 atoms): 349 to 502 s each on 16 vCPUs (AMD EPYC)."]}